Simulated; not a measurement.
{"formula": "Cs2Pd(SO4)2", "space_group": "P-1", "property": "spin–orbit splittings at the band edges", "method": {"name": "r²SCAN with spin–orbit coupling", "program": "dft", "known_error": "In our tests on 11 semiconductors with no atom heavier than tellurium, r²SCAN's split-off energies were typically 5% under the measured ones (in Carrier and Wei, arXiv:cond-mat/0403409), while its gaps are usually too narrow, and its spin splittings have had only one test against measurement (Sakano et al., arXiv:1205.3005)."}, "notes": ["The bands, and so the gap, were made self-consistent with spin–orbit coupling, with no atom moved.", "The crystal has an inversion, which with time reversal keeps every level twofold, so no band's spins are split.", "Coordinates of k are in the reciprocal axes of the conventional cell.", "The remaining notes are on the crystal's structure and ground state.", "In our tests on compounds of Rh, Ir, Pd, Pt or Au with oxygen or a halogen, the gap in r²SCAN was typically 30 to 50% narrower than HSE06's, which may itself be too wide."], "caution": "The crystal's structure or ground state is in some doubt; see the notes after the results.", "structure": {"cell": {"a": 4.911, "b": 7.858, "c": 7.591, "alpha": 74.18, "beta": 77.26, "gamma": 66.36}, "sites": [["Cs", "2i", 0.386, 0.3235, 0.2908], ["Pd", "1a", 0, 0, 0], ["S", "2i", 0.4155, 0.2274, 0.8034], ["O", "2i", 0.2154, 0.1783, 0.9767], ["O", "2i", 0.2662, 0.4216, 0.7069], ["O", "2i", 0.3202, 0.7687, 0.1261], ["O", "2i", 0.5097, 0.089, 0.6878]], "relaxed_in": "r²SCAN", "starting_structure": "a guess, made by putting other elements into another crystal's structure, and relaxing or resizing it with learned potentials"}, "values": {"r²SCAN_gap_without_the_coupling_eV": 2.21, "r²SCAN_gap_with_the_coupling_eV": 2.17, "valence_top_at": "zone-boundary point k = (0.5, 0, 0)", "conduction_bottom_at": "zone-boundary point k = (0.5, 0, 0)", "valence_spin_splitting_meV": 0, "valence_spin_splitting_coefficient_α_eV_Å": 0, "conduction_spin_splitting_meV": 0, "conduction_spin_splitting_coefficient_α_eV_Å": 0}, "ground_state": {"method": "r²SCAN", "program": "dft", "energy_above_hull_meV_per_atom": 0, "magnetic_order": "none"}, "notes_on_the_results": {"notes": ["Without the coupling, neither edge is a threefold level that lies clear of the other bands, so no split-off energy is given.", "The remaining notes are on the crystal's structure and ground state.", "The crystal's relaxation moved far from the starting structure."]}, "run_times": {"this_property": ["r²SCAN+SOC single point with band energies (13 atoms, 40 k-points, with a search for the band edges over many further k-points): 8 s on 16 vCPUs (AMD EPYC)."]}}